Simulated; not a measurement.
{"formula": "Ag14Mg2Te9", "space_group": "P-1", "property": "electric field gradients and quadrupole couplings", "method": {"name": "r²SCAN+rVV10", "program": "dft", "known_error": "In our tests on 74 crystals, 83 quadrupole couplings of various elements lay typically 10% from the measured ones, and within 25% four times in five, though small ones can be far off."}, "notes": ["The gradients are for atoms at rest. Vzz is the tensor's principal value of largest size. A coupling is the size of eQVzz/h, for the isotope's tabulated quadrupole moment Q (Stone, IAEA, INDC(NDS)-0833, 2021). A site's number counts its element's sites in the structure's order.", "Spin–orbit coupling is left out, which can move the gradients at and beside Te. In our tests it moved some heavy elements' by next to nothing, and Bi's in Bi₂Se₃ by over half.", "The remaining notes are on the crystal's structure and ground state.", "The ground state's band edges weren't searched for again with spin–orbit coupling, so its gap with that may be too wide. The ground state's two gaps alone don't show whether spin–orbit coupling has inverted the bands.", "r²SCAN+rVV10 puts Cu's and Ag's filled d levels too high, so such a compound's gap is typically 0.6 to 1.1 eV too narrow, and can close.", "With spin–orbit coupling a gap in r²SCAN+rVV10 is usually too narrow, unless the bands are inverted, so it needn't be nearer the real one than the gap without."], "caution": "Some of these results are doubtful; see the notes after them.", "structure": {"cell": {"a": 7.959, "b": 8.086, "c": 11.23, "alpha": 89.65, "beta": 89.21, "gamma": 61.43}, "sites": [["Ag", "2i", 0.0169, 0.2766, 0.3841], ["Ag", "2i", 0.0505, 0.6649, 0.1112], ["Ag", "2i", 0.0839, 0.9419, 0.2576], ["Ag", "2i", 0.2272, 0.0153, 0.5729], ["Ag", "2i", 0.3468, 0.988, 0.0849], ["Ag", "2i", 0.3544, 0.6693, 0.9508], ["Ag", "2i", 0.3961, 0.6698, 0.4312], ["Mg", "2i", 0.2867, 0.3515, 0.7401], ["Te", "1a", 0, 0, 0], ["Te", "2i", 0.054, 0.6236, 0.3571], ["Te", "2i", 0.2999, 0.3351, 0.9889], ["Te", "2i", 0.3353, 0.6706, 0.6913], ["Te", "2i", 0.3991, 0.9958, 0.3348]], "relaxed_in": "r²SCAN+rVV10", "starting_structure": "a calculated one from the Alexandria database"}, "values": {"sites": {"Ag1": {"Vzz_1e21_V_per_m2": -6.03, "asymmetry": 0.64}, "Ag2": {"Vzz_1e21_V_per_m2": 6.06, "asymmetry": 0.48}, "Ag3": {"Vzz_1e21_V_per_m2": 4.77, "asymmetry": 0.82}, "Ag4": {"Vzz_1e21_V_per_m2": 7.86, "asymmetry": 0.62}, "Ag5": {"Vzz_1e21_V_per_m2": 1.66, "asymmetry": 0.52}, "Ag6": {"Vzz_1e21_V_per_m2": 3.04, "asymmetry": 0.92}, "Ag7": {"Vzz_1e21_V_per_m2": 5.21, "asymmetry": 0.66}, "Mg": {"Vzz_1e21_V_per_m2": -0.29, "asymmetry": 0.77, "Vzz_axis": "towards a neighbouring Te", "isotope": "25Mg", "quadrupole_coupling_size_MHz": 1.4, "highest_NQR_line_MHz": 0.385}, "Te1": {"Vzz_1e21_V_per_m2": 24.7, "asymmetry": 0.24}, "Te2": {"Vzz_1e21_V_per_m2": -12.8, "asymmetry": 0.85}, "Te3": {"Vzz_1e21_V_per_m2": -17.2, "asymmetry": 0.32}, "Te4": {"Vzz_1e21_V_per_m2": -9.44, "asymmetry": 0.43}, "Te5": {"Vzz_1e21_V_per_m2": 13.2, "asymmetry": 0.48}}}, "ground_state": {"method": "r²SCAN+rVV10", "program": "dft", "energy_above_hull_meV_per_atom": 56, "magnetic_order": "none"}, "notes_on_the_results": {"notes": ["Where the asymmetry is near 1, Vzz's sign and axis say little."]}, "run_times": {"this_property": ["r²SCAN+rVV10 single point with electric field gradients (25 atoms, 75 k-points): 55 s on 16 vCPUs (Intel Xeon)."]}}